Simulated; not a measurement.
{"formula": "CdAl4S7", "space_group": "Pmn2_1", "property": "spin–orbit splittings at the band edges", "method": {"name": "r²SCAN with spin–orbit coupling", "program": "dft", "known_error": "In our tests on 11 semiconductors with no atom heavier than tellurium, r²SCAN's split-off energies were typically 5% under the measured ones (in Carrier and Wei, arXiv:cond-mat/0403409), while its gaps are usually too narrow, and its spin splittings have had only one test against measurement (Sakano et al., arXiv:1205.3005)."}, "notes": ["The bands, and so the gap, were made self-consistent with spin–orbit coupling, with no atom moved.", "Coordinates of k are in the reciprocal axes of the conventional cell.", "The remaining notes are on the crystal's structure and ground state.", "The gap in r²SCAN+rVV10 is typically 20 to 30% too narrow, by our tests."], "values": {"r²SCAN_gap_without_the_coupling_eV": 3.17, "r²SCAN_gap_with_the_coupling_eV": 3.17, "valence_top_at": "zone-boundary point k = (0.5, 0.5, 0.5)", "conduction_bottom_at": "Γ", "valence_spin_splitting_meV": 0, "valence_spin_splitting_coefficient_α_eV_Å": "under 0.05", "conduction_spin_splitting_meV": 0, "conduction_spin_splitting_coefficient_α_eV_Å": "under 0.05"}, "structure": {"cell": {"a": 15.291, "b": 6.458, "c": 6.088}, "sites": [["Cd", "2a", 0, 0.1551, 0], ["Al", "4b", 0.125, 0.6701, 0.0885], ["Al", "4b", 0.2429, 0.8281, 0.5597], ["S", "2a", 0, 0.7832, 0.9252], ["S", "4b", 0.119, 0.6999, 0.4455], ["S", "4b", 0.1371, 0.3465, 0.9447], ["S", "4b", 0.2426, 0.8386, 0.9378]], "relaxed_in": "r²SCAN+rVV10", "starting_structure": "a calculated one from the Alexandria database"}, "ground_state": {"method": "r²SCAN+rVV10", "program": "dft", "energy_above_hull_meV_per_atom": 89, "magnetic_order": "none"}, "notes_on_the_results": {"notes": ["Without the coupling, neither edge is a threefold level that lies clear of the other bands, so no split-off energy is given.", "Spins at the valence edge: the band's two branches lie within 1 meV of each other. Near the zone-boundary point k = (0.5, 0.5, 0.5) they have no splitting that is linear in k, or one with a coefficient under 0.05 eV Å. The fit gives about 0.013, which is too small to be resolved here.", "Spins at the conduction edge: the band's two branches lie within 1 meV of each other. Near Γ they have no splitting that is linear in k, or one with a coefficient under 0.05 eV Å. The fit gives about 0.027, which is too small to be resolved here."]}, "run_times": {"this_property": ["r²SCAN single point, 2 runs (24 atoms): 19 s (18 k-points) and 62 s (60 k-points) on 4 vCPUs (Intel Xeon).", "r²SCAN single point with band energies, 2 runs (24 atoms, 18 k-points): 33 s (bands at 48 k-points) and 35 s (bands at 22 k-points) on 16 vCPUs (Intel Xeon).", "r²SCAN single point with band energies (24 atoms, 18 k-points, bands at 7 k-points): 45 s on 4 vCPUs (Intel Xeon).", "r²SCAN+SOC single point with band energies (24 atoms, 18 k-points, with a search for the band edges over many further k-points): 3.1 min on 16 vCPUs (Intel Xeon).", "Together these used 76 vCPU-minutes."]}}